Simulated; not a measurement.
{"formula": "SrSnSe2", "space_group": "R-3m", "property": "refractive index and optical absorption", "method": {"name": "r²SCAN+rVV10 by independent particles, moved to HSE06's gap, without excitons, local fields, phonons or spin–orbit coupling", "program": "dft", "known_error": "In our tests on 54 crystals with direct gaps over 1.2 eV, it missed the refractive index measured below the gap by 3% on average, while Abbe numbers were about a quarter too high, and absorption near the edge was often only half the measured."}, "notes": ["The onsets share the error of HSE06's gap. In our tests on 150 semiconductors to which it gave 1 to 4 eV, HSE06 missed the measured gap by 0.3 eV on average, and was up to about 1 eV too narrow in ionic ones.", "Coordinates of k are in the reciprocal axes of the conventional cell.", "The remaining notes are on the crystal's structure and ground state.", "The gap in r²SCAN+rVV10 is typically 20 to 30% too narrow, by our tests."], "caution": "Some of these results are doubtful; see the notes after them.", "structure": {"cell": {"a": 4.34, "c": 21.381}, "sites": [["Sr", "3a", 0, 0, 0], ["Sn", "3b", 0, 0, 0.5], ["Se", "6c", 0, 0, 0.2482]], "relaxed_in": "r²SCAN+rVV10", "starting_structure": "a calculated one from the Alexandria database"}, "values": {"refractive_index_at_long_wavelengths": 2.91, "electronic_permittivity": 8.47, "refractive_index_at_589_nm": 3.35, "refractive_index_at_589_nm_by_polarisation": {"across c": 3.39, "along c": 3.26}, "birefringence_at_long_wavelengths": 0.06, "birefringence_at_589_nm": 0.131, "abbe_number": null, "onset_of_direct_absorption_at_1_per_μm_eV": 2.03, "onset_above_band_gap_eV": 0.44, "onset_of_direct_absorption_at_10_per_μm_eV": 2.78, "direct_absorption_at_589_nm_per_μm": 1.3, "efficiency_of_an_ideal_solar_cell_0.5_μm_thick_by_direct_absorption_percent": 20.1}, "ground_state": {"method": "r²SCAN+rVV10", "program": "dft", "energy_above_hull_meV_per_atom": 75, "magnetic_order": "none"}, "notes_on_the_results": {"notes": ["Every transition is moved up by 0.27 eV, which makes the least direct gap 1.59 eV, as in HSE06. That is also its band gap.", "The transition across r²SCAN+rVV10's least direct gap, at the zone-boundary point k = (0, 0, 1.5), is weak: its Kane energy 2|p|²/m is 0.85 eV, as a mean over polarisations (0.00 across c and 2.5 along c). The first transition at that point whose mean Kane energy is 1 eV or more lies 1.17 eV higher.", "Direct absorption that is under 1 per μm, but can still matter in a thick piece, begins at the least direct gap of 1.59 eV.", "Some polarisation reaches 1 per μm at 1.73 eV, and at 2.16 eV all of them do, a spread of 0.43 eV. By axis, it is first reached at 2.16 eV across c and 1.73 eV along c.", "Up to 9 eV, the mean ε₂, smoothed by 0.1 eV, has a peak of 21 at 4.5 eV.", "Light of 589 nm lies above the direct gap, so the index there is the real part of a complex one, which we haven't tested and which can change fast with the wavelength. The mean index rises by 0.3537 from 656 to 486 nm, for an Abbe number of 6.7, which doesn't count, since the crystal absorbs at or near those wavelengths.", "Sunlight (AM1.5G) offers 25.9 mA/cm² above the band gap of 1.59 eV, of which a film 500 nm thick on a mirror, with no reflection at its front, absorbs 17.1. With only the radiative loss of a perfect absorber with that gap, a film's efficiency would be 20.1%.", "Spin–orbit coupling, which is left out, narrows the least direct gap by 0.06 eV, and may move the onsets by as much.", "The remaining notes are on the crystal's structure and ground state.", "Another structure of this formula, one from Alexandria in space group Cm, lies 57 meV per atom below the crystal."]}, "run_times": {"this_property": ["HSE06 single point with band energies (4 atoms, 108 k-points, bands at 3 k-points): 16 s on 16 vCPUs (Intel Xeon).", "r²SCAN+rVV10 single point with independent-particle optics (4 atoms, 196 k-points, 55 bands, k·p interpolation between the k-points): 29 s on 4 vCPUs (Intel Xeon).", "r²SCAN+rVV10 single point with independent-particle optics (4 atoms, 196 k-points, 1 k-point for the optics, 13 empty bands): 13 s on 4 vCPUs (Intel Xeon).", "Together these used 7.1 vCPU-minutes."]}}